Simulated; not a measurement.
{"title": "The residual resistivity of Ir (fcc) with H between the sites, 2.9 for each 100 of all its sites", "composition, at.%": {"Ir": 97.2, "H": 2.8}, "the perfect crystal": "Ir (fcc), Fm-3m (225)", "series": ["The residual resistivity of Ir (fcc) with H between the sites", "The residual resistivity of Ir (fcc) with defects, about 3 for each 100 of all the crystal's sites", "The residual resistivity of conductors with H between the sites, about 3 for each 100 of all the crystal's sites"], "method": "The Kubo–Greenwood formula, summed by our own script on the levels and velocities of plane-wave PAW DFT in VASP 6.6.1, in r²SCAN, PBEsol and LDA, all on structures that PBEsol relaxed at 400 eV on 2×2×2 k-points. Each method has one self-consistent run on each cell, on 8 other inequivalent k-points, at 400 eV, with a Gaussian smearing of 0.1 eV and the PBE PAW datasets H and Ir. The runs have no spin, and no moments were tried. A periodic cell conducts perfectly by itself, so each one's conductivity, as a mean over directions, was summed with an added scattering rate η of 0.1 to 0.5 eV (a Lorentzian's half width), and fitted to 1/(ρ + aη) + cη. The result is the cells' mean ρ, and the extrapolation is our own. The atoms are at rest, so it leaves out phonons, as well as grain boundaries, surfaces, spin–orbit coupling and localisation beyond the cell.", "structures found by": "Three supercells of different shapes each had 208 Ir sites. In each, 6 H atoms were put at random, but at least 2.1 Å apart, on images of one place. That place is the lowest that the learned potential PET-MAD found for a lone one, by relaxing it from 3 holes and points between neighbours. Each cell was shaken and relaxed on PET-MAD, and PBEsol then relaxed its atoms and its cell. The disorder is frozen in, and wasn't annealed. We didn't calculate whether the crystal would hold so much, or would hold it in this form, so a real film may instead have other defects, clusters or a second phase.", "our tests": "We compared about 680 of our results with about 3 defects for each 100 sites, in PBEsol, with the dilute limit by another method and program, which they needn't match exactly. In hosts with ample carriers, about 530 defects with no spin gave a median of 0.99 times that limit, with four fifths between 0.78 and 1.22 times, and all between 0.3 and 2.5. Another 70 weak scatterers, whose limit is under 5 µΩ·cm, gave 0.8 to 2.3 times, and 34 that were run with spin 0.2 to 1.9. In semimetals and other hosts with few carriers, 46 gave 0.1 to 3.3 times. That leaves out the cases that we call unresolved and ten whose guests lay in another place, and no larger amount was compared. The functionals share these errors, so their spread is no bound on them.", "lab check": "This method narrowly passed its lab check on crystals. r²SCAN (or PBEsol, for three with moments) was off by a factor of 1.32 on average, where our limit for passing is 1.35, against the measured residual resistivities of 21 crystals with 2 to 26% of vacancies or solutes. It gave 0.6 to 1.3 times the measured value, but 3.5 times for one nitride whose perfect crystal is unstable. It put in the right order all ten pairs that differ only in amount, and whose measured values differ by over 20%. None had interstitials or exchanged atoms, and none was of NiAl, TiN, Ru, Mo, Rh or Ir.", "doubts": ["The perfect crystal should give zero, but gives 0.098 µΩ·cm in r²SCAN, 0.1 µΩ·cm in PBEsol and 0.1 µΩ·cm in LDA, as the fit can take low transitions between a crystal's own bands for scattering. This value may be too high by about as much.", "Spin–orbit coupling, which these values lack, raised the resistivity of a lone defect of their sort by 22% in our other runs.", "Some of these results are doubtful; see the notes after them."], "the methods' range, as % of their mean": 4, "each element's rough share of the states at the Fermi level within the atoms' spheres, in r²SCAN, %": {"Ir": 100, "H": 0}, "the first cell": {"vectors, Å": [[3.848, -9.601, 9.599], [3.841, -7.69, -11.524], [13.439, 5.756, 0.006]], "atoms, Å": [["H", 13.43, -0.02, -3.84], ["H", 17.28, -3.86, -3.84], ["H", 7.65, -11.57, -5.79], ["H", 11.5, -3.87, -9.61], ["H", 5.76, -7.69, 7.69], ["H", 5.75, -9.62, 1.91], ["Ir", 17.28, -3.86, -9.6], ["Ir", 17.28, -5.78, -7.68], ["Ir", 17.28, -7.7, -5.76], ["Ir", 15.36, -11.53, -3.84], ["Ir", 17.28, -9.62, -3.84], ["Ir", 19.2, -7.7, -3.83], ["Ir", 15.37, -13.45, -1.97], ["Ir", 17.29, -11.53, -1.93], ["Ir", 19.2, -9.62, -1.92], ["Ir", 11.52, -5.82, -9.6], ["Ir", 13.48, -3.85, -9.6], ["Ir", 15.36, -1.93, -9.6], ["Ir", 9.61, -9.6, -7.69], ["Ir", 11.52, -7.69, -7.68], ["Ir", 13.45, -5.78, -7.67], ["Ir", 15.36, -3.85, -7.68], ["Ir", 9.65, -11.52, -5.77], ["Ir", 11.53, -9.61, -5.76], ["Ir", 13.44, -7.69, -5.76], ["Ir", 15.36, -5.78, -5.77], ["Ir", 17.28, -3.85, -5.81], ["Ir", 9.61, -13.41, -3.84], ["Ir", 11.53, -11.53, -3.84], ["Ir", 13.45, -9.61, -3.84], ["Ir", 15.36, -7.69, -3.84], ["Ir", 17.28, -5.82, -3.84], ["Ir", 9.61, -15.37, -1.88], ["Ir", 11.53, -13.44, -1.92], ["Ir", 13.44, -11.52, -1.93], ["Ir", 15.36, -9.61, -1.92], ["Ir", 17.28, -7.7, -1.92], ["Ir", 15.37, -11.49, 0.0], ["Ir", 17.29, -9.61, 0.0], ["Ir", 19.2, -7.7, 0.0], ["Ir", 5.76, -7.69, -9.6], ["Ir", 7.68, -5.77, -9.6], ["Ir", 9.55, -3.85, -9.6], ["Ir", 5.76, -9.6, -7.69], ["Ir", 7.68, -7.69, -7.69], ["Ir", 9.6, -5.77, -7.68], ["Ir", 11.52, -3.85, -7.64], ["Ir", 13.44, -1.93, -7.68], ["Ir", 15.36, -0.01, -7.68], ["Ir", 5.72, -11.53, -5.77], ["Ir", 7.69, -9.56, -5.76], ["Ir", 9.61, -7.69, -5.76], ["Ir", 11.52, -5.77, -5.76], ["Ir", 13.44, -3.85, -5.76], ["Ir", 15.36, -1.93, -5.77], ["Ir", 7.69, -11.53, -3.8], ["Ir", 9.62, -9.6, -3.84], ["Ir", 11.53, -7.69, -3.84], ["Ir", 13.44, -5.78, -3.84], ["Ir", 15.32, -3.85, -3.84], ["Ir", 7.68, -13.45, -1.92], ["Ir", 9.61, -11.52, -1.92], ["Ir", 11.53, -9.61, -1.92], ["Ir", 13.44, -7.69, -1.92], ["Ir", 15.36, -5.78, -1.91], ["Ir", 17.28, -3.85, -1.87], ["Ir", 7.69, -15.37, 0.0], ["Ir", 9.61, -13.45, 0.0], ["Ir", 11.53, -11.52, 0.0], ["Ir", 13.44, -9.61, 0.0], ["Ir", 15.36, -7.69, 0.0], ["Ir", 17.28, -5.78, 0.0], ["Ir", 13.44, -11.52, 1.93], ["Ir", 15.36, -9.61, 1.92], ["Ir", 17.28, -7.69, 1.92], ["Ir", 3.84, -7.68, -7.68], ["Ir", 5.76, -5.76, -7.68], ["Ir", 7.68, -3.85, -7.68], ["Ir", 5.77, -7.68, -5.77], ["Ir", 7.68, -5.76, -5.76], ["Ir", 9.6, -3.85, -5.76], ["Ir", 11.51, -1.93, -5.76], ["Ir", 13.44, -0.01, -5.8], ["Ir", 5.81, -9.6, -3.84], ["Ir", 7.69, -7.68, -3.84], ["Ir", 9.6, -5.77, -3.84], ["Ir", 11.52, -3.85, -3.84], ["Ir", 13.44, -1.97, -3.83], ["Ir", 15.4, 0.0, -3.84], ["Ir", 5.77, -11.54, -1.92], ["Ir", 7.69, -9.6, -1.92], ["Ir", 9.61, -7.68, -1.92], ["Ir", 11.52, -5.77, -1.92], ["Ir", 13.44, -3.85, -1.91], ["Ir", 15.36, -1.93, -1.9], ["Ir", 7.69, -11.53, 0.0], ["Ir", 9.61, -9.6, 0.0], ["Ir", 11.53, -7.69, 0.0], ["Ir", 13.44, -5.77, 0.0], ["Ir", 15.36, -3.85, 0.0], ["Ir", 7.69, -13.45, 1.92], ["Ir", 9.61, -11.53, 1.92], ["Ir", 11.53, -9.61, 1.92], ["Ir", 13.44, -7.69, 1.92], ["Ir", 15.36, -5.77, 1.92], ["Ir", 17.23, -3.85, 1.93], ["Ir", 13.44, -9.61, 3.84], ["Ir", 15.36, -7.68, 3.84], ["Ir", 17.28, -5.77, 3.85], ["Ir", 3.84, -5.76, -5.77], ["Ir", 5.76, -3.84, -5.76], ["Ir", 7.68, -1.93, -5.76], ["Ir", 3.84, -7.64, -3.84], ["Ir", 5.77, -5.76, -3.84], ["Ir", 7.68, -3.85, -3.84], ["Ir", 9.6, -1.93, -3.84], ["Ir", 11.47, -0.01, -3.83], ["Ir", 13.44, 1.96, -3.83], ["Ir", 5.77, -7.67, -1.92], ["Ir", 7.69, -5.76, -1.92], ["Ir", 9.6, -3.85, -1.92], ["Ir", 11.51, -1.93, -1.91], ["Ir", 13.44, -0.01, -1.87], ["Ir", 5.77, -9.6, -0.04], ["Ir", 7.69, -7.68, 0.0], ["Ir", 9.61, -5.76, 0.0], ["Ir", 11.52, -3.85, 0.0], ["Ir", 13.44, -1.93, 0.01], ["Ir", 15.36, -0.01, 0.01], ["Ir", 5.77, -11.57, 1.92], ["Ir", 7.73, -9.6, 1.92], ["Ir", 9.61, -7.68, 1.92], ["Ir", 11.52, -5.77, 1.92], ["Ir", 13.44, -3.85, 1.92], ["Ir", 15.36, -1.93, 1.93], ["Ir", 7.7, -11.53, 3.84], ["Ir", 9.61, -9.6, 3.84], ["Ir", 11.53, -7.69, 3.84], ["Ir", 13.44, -5.77, 3.84], ["Ir", 15.36, -3.85, 3.85], ["Ir", 13.44, -7.68, 5.76], ["Ir", 15.36, -5.77, 5.76], ["Ir", 17.28, -3.85, 5.76], ["Ir", 5.77, -13.44, 3.83], ["Ir", 3.85, -3.84, -3.84], ["Ir", 5.77, -1.93, -3.84], ["Ir", 7.68, -0.01, -3.84], ["Ir", 3.85, -5.76, -1.92], ["Ir", 5.77, -3.84, -1.92], ["Ir", 7.68, -1.93, -1.92], ["Ir", 9.6, -0.01, -1.92], ["Ir", 11.51, 1.92, -1.91], ["Ir", 13.44, 3.83, -1.91], ["Ir", 3.84, -7.67, -0.01], ["Ir", 5.77, -5.76, -0.01], ["Ir", 7.68, -3.84, 0.0], ["Ir", 9.6, -1.93, 0.0], ["Ir", 11.52, -0.01, 0.01], ["Ir", 13.44, 1.91, 0.01], ["Ir", 5.77, -7.64, 1.92], ["Ir", 7.69, -5.76, 1.92], ["Ir", 9.6, -3.84, 1.92], ["Ir", 11.52, -1.93, 1.92], ["Ir", 13.44, -0.01, 1.93], ["Ir", 5.77, -9.61, 3.88], ["Ir", 7.7, -7.68, 3.84], ["Ir", 9.61, -5.76, 3.84], ["Ir", 11.52, -3.85, 3.84], ["Ir", 13.44, -1.93, 3.84], ["Ir", 15.35, -0.01, 3.84], ["Ir", 5.77, -11.53, 5.76], ["Ir", 7.7, -9.61, 5.76], ["Ir", 9.61, -7.68, 5.76], ["Ir", 11.52, -5.77, 5.76], ["Ir", 13.44, -3.85, 5.76], ["Ir", 15.35, -1.93, 5.76], ["Ir", 11.53, -7.69, 7.68], ["Ir", 13.45, -5.76, 7.68], ["Ir", 15.36, -3.85, 7.68], ["Ir", 1.93, -3.84, -1.91], ["Ir", 3.85, -1.93, -1.92], ["Ir", 5.76, -0.01, -1.92], ["Ir", 3.84, -3.84, 0.0], ["Ir", 5.77, -1.92, 0.0], ["Ir", 7.68, -0.01, 0.0], ["Ir", 9.6, 1.91, 0.0], ["Ir", 11.52, 3.84, 0.0], ["Ir", 3.84, -5.76, 1.92], ["Ir", 5.77, -3.84, 1.92], ["Ir", 7.68, -1.92, 1.92], ["Ir", 9.61, -0.01, 1.92], ["Ir", 11.52, 1.91, 1.92], ["Ir", 3.84, -7.68, 3.84], ["Ir", 5.77, -5.76, 3.83], ["Ir", 7.69, -3.84, 3.84], ["Ir", 9.61, -1.92, 3.84], ["Ir", 11.52, -0.01, 3.84], ["Ir", 5.77, -7.68, 5.72], ["Ir", 7.7, -5.76, 5.75], ["Ir", 9.61, -3.84, 5.76], ["Ir", 11.52, -1.92, 5.76], ["Ir", 5.77, -9.65, 7.68], ["Ir", 7.74, -7.68, 7.68], ["Ir", 9.61, -5.76, 7.68], ["Ir", 1.92, -1.92, 0.0], ["Ir", 3.85, -0.01, 0.01], ["Ir", 5.76, 1.91, 0.0], ["Ir", 1.92, -3.84, 1.92], ["Ir", 3.84, -1.92, 1.92], ["Ir", 5.76, 0.0, 1.92], ["Ir", 3.84, -3.84, 3.79], ["Ir", 3.84, -5.8, 5.75], ["Ir", 3.8, -7.68, 7.68], ["Ir", 17.28, -1.94, -11.51]]}, "notes_on_the_results": {"doubts": ["In r²SCAN, PBEsol and LDA a higher range of η moves the value by over 20%."]}, "run_times": ["relaxations with the learned potential PET-MAD, and not DFT, 5 runs (59 to 214 atoms): 31 to 42 s each on 4 vCPUs (AMD EPYC).", "PBEsol relaxation, in VASP, 4 runs (208 to 214 atoms): 1,807 to 2,738 s each on 32 vCPUs (AMD EPYC).", "r²SCAN single point with optical matrix elements, in VASP, 6 runs (208 to 214 atoms): 3,081 to 6,883 s each on 32 vCPUs (AMD EPYC, Intel Xeon).", "PBEsol single point with optical matrix elements, in VASP, 6 runs (208 to 214 atoms): 2,370 to 4,436 s each on 32 vCPUs (AMD EPYC, Intel Xeon).", "LDA single point with optical matrix elements, in VASP, 6 runs (208 to 214 atoms): 1,721 to 5,548 s each on 32 vCPUs (AMD EPYC, Intel Xeon)."]}